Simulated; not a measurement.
{"formula": "RbGe3P3", "space_group": "Pmc2_1", "property": "electric field gradients and quadrupole couplings", "method": {"name": "r²SCAN+rVV10", "program": "dft", "known_error": "In our tests on 74 crystals, 83 quadrupole couplings of various elements lay typically 10% from the measured ones, and within 25% four times in five, though small ones can be far off."}, "notes": ["The gradients are for atoms at rest. Vzz is the tensor's principal value of largest size. A coupling is the size of eQVzz/h, for the isotope's tabulated quadrupole moment Q (Stone, IAEA, INDC(NDS)-0833, 2021). A site's number counts its element's sites in the structure's order.", "The remaining notes are on the crystal's structure and ground state.", "The gap in r²SCAN+rVV10 is typically 20 to 30% too narrow, by our tests."], "caution": "Some of these results are doubtful; see the notes after them.", "values": {"sites": {"Rb": {"Vzz_1e21_V_per_m2": 6.3, "asymmetry": 0.91, "Vzz_axis": "along a (towards a neighbouring Rb)", "isotope": "87Rb", "quadrupole_coupling_size_MHz": 20.3, "highest_NQR_line_MHz": 11.5}, "Ge1": {"Vzz_1e21_V_per_m2": -11.1, "asymmetry": 0.13, "isotope": "73Ge", "quadrupole_coupling_size_MHz": 52.6, "highest_NQR_line_MHz": 8.76}, "Ge2": {"Vzz_1e21_V_per_m2": -6.59, "asymmetry": 0.01, "isotope": "73Ge", "quadrupole_coupling_size_MHz": 31.2, "highest_NQR_line_MHz": 5.2}, "Ge3": {"Vzz_1e21_V_per_m2": -2.74, "asymmetry": 0.29, "isotope": "73Ge", "quadrupole_coupling_size_MHz": 13.0, "highest_NQR_line_MHz": 2.15}, "P1": {"Vzz_1e21_V_per_m2": -5.95, "asymmetry": 0.08}, "P2": {"Vzz_1e21_V_per_m2": -6.57, "asymmetry": 0.78}, "P3": {"Vzz_1e21_V_per_m2": -4.43, "asymmetry": 0.17}}}, "structure": {"cell": {"a": 3.645, "b": 9.448, "c": 10.703}, "sites": [["Rb", "2a", 0, 0.112, 0], ["Ge", "2a", 0, 0.2477, 0.3007], ["Ge", "2a", 0, 0.5061, 0.3624], ["Ge", "2b", 0.5, 0.3474, 0.5911], ["P", "2a", 0, 0.3017, 0.7217], ["P", "2b", 0.5, 0.1804, 0.4331], ["P", "2b", 0.5, 0.4311, 0.9942]], "relaxed_in": "r²SCAN+rVV10", "starting_structure": "a calculated one, made by putting other elements into a structure from the Materials Project or the Crystallography Open Database and relaxing it with the learned potential PET-OMat"}, "ground_state": {"method": "r²SCAN+rVV10", "program": "dft", "energy_above_hull_meV_per_atom": 16, "magnetic_order": "none"}, "notes_on_the_results": {"notes": ["Where the asymmetry is near 1, Vzz's sign and axis say little.", "The remaining notes are on the crystal's structure and ground state.", "The crystal lies 16 meV per atom above another structure of this formula, one built by analogy with a form of RbGe₃As₃, in space group Pnma."]}, "run_times": {"this_property": ["r²SCAN+rVV10 single point with electric field gradients (14 atoms, 108 k-points): 19 s on 4 vCPUs (AMD EPYC)."]}}